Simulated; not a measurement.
{"formula": "Sr2Au4In3Sn", "space_group": "P-4m2", "property": "electric field gradients and quadrupole couplings", "method": {"name": "r²SCAN", "program": "dft", "known_error": "These runs use's own PAW data, which differ from the ground state's."}, "notes": ["The gradients are for atoms at rest. Vzz is the tensor's principal value of largest size. A coupling is the size of eQVzz/h, for the isotope's tabulated quadrupole moment Q (Stone, IAEA, INDC(NDS)-0833, 2021). A site's number counts its element's sites in the structure's order.", "Spin–orbit coupling is left out, which can move the gradients at and beside Au, In and Sn. In our tests it moved some heavy elements' by next to nothing, and Bi's in Bi₂Se₃ by over half."], "caution": "Some of these results are doubtful; see the notes after them.", "structure": {"cell": {"a": 4.75, "c": 11.137}, "sites": [["Sr", "2g", 0, 0.5, 0.2429], ["Au", "1a", 0, 0, 0], ["Au", "1b", 0.5, 0.5, 0], ["Au", "2g", 0, 0.5, 0.6343], ["In", "1c", 0.5, 0.5, 0.5], ["In", "2g", 0, 0.5, 0.8766], ["Sn", "1d", 0, 0, 0.5]], "relaxed_in": "r²SCAN", "starting_structure": "a calculated one from the Alexandria database"}, "values": {"sites": {"Sr": {"Vzz_1e21_V_per_m2": 1.14, "asymmetry": 0.52, "isotope": "87Sr", "quadrupole_coupling_size_MHz": 8.37, "highest_NQR_line_MHz": 1.36}, "Au1": {"Vzz_1e21_V_per_m2": 2.9, "asymmetry": 0.0, "Vzz_axis": "along c", "isotope": "197Au", "quadrupole_coupling_size_MHz": 38.3, "highest_NQR_line_MHz": 19.2}, "Au2": {"Vzz_1e21_V_per_m2": 3.64, "asymmetry": 0.0, "Vzz_axis": "along c", "isotope": "197Au", "quadrupole_coupling_size_MHz": 48.1, "highest_NQR_line_MHz": 24.0}, "Au3": {"Vzz_1e21_V_per_m2": 4.02, "asymmetry": 0.34, "Vzz_axis": "at right angles to c", "isotope": "197Au", "quadrupole_coupling_size_MHz": 53.2, "highest_NQR_line_MHz": 27.1}, "In1": {"Vzz_1e21_V_per_m2": -7.64, "asymmetry": 0.0, "isotope": "115In", "quadrupole_coupling_size_MHz": 143, "highest_NQR_line_MHz": 23.8}, "In2": {"Vzz_1e21_V_per_m2": -1.87, "asymmetry": 0.26, "isotope": "115In", "quadrupole_coupling_size_MHz": 35.0, "highest_NQR_line_MHz": 5.79}, "Sn": {"Vzz_1e21_V_per_m2": -8.75, "asymmetry": 0.0}}}, "ground_state": {"method": "r²SCAN", "program": "dft", "energy_above_hull_meV_per_atom": 35, "magnetic_order": "none"}, "notes_on_the_results": {"notes": ["At Au1, a coarser mesh of k-points changes the gradient by 25%.", "At Au3, a coarser mesh of k-points changes the gradient by 8%.", "By Löwdin's projections in the DFT code, Au1's d orbitals hold 9.67 electrons, and dxy + dx²−y² − (dxz + dyz)/2 − dz² is 0.00, with z along the axis of Vzz; Au2's d orbitals hold 9.67 electrons, and dxy + dx²−y² − (dxz + dyz)/2 − dz² is 0.00, with z along the axis of Vzz; Au3's d orbitals hold 9.63 electrons, and dxy + dx²−y² − (dxz + dyz)/2 − dz² is +0.01, with z along the axis of Vzz. These counts move charge from anions to cations, so they compare only between sites with like neighbours, and to about 0.03 electron. A positive imbalance makes Vzz more positive, but uneven p orbitals, which aren't counted, often outweigh it.", "The gradient at Au1, Au2 and Au3 is less sure than the known error says. Those of linear gold(I) were 11 to 38% too small, and those of square-planar gold(III) up to 1.9 mm/s off, most of all where the measured one is near zero.", "At Sr, In1, In2 and Sn, a coarser mesh of k-points may change the gradient by up to a quarter, or by 0.04 × 10²¹ V/m² where it is small."]}, "run_times": {"this_property": ["r²SCAN single point with electric field gradients (10 atoms, 1,568 k-points): 3.1 min on 4 vCPUs (Intel Xeon).", "r²SCAN single point with electric field gradients on a coarser k-mesh as a check (10 atoms, 726 k-points): 64 s on 4 vCPUs (Intel Xeon).", "r²SCAN single point (10 atoms, 384 k-points): 50 s on 4 vCPUs (AMD EPYC).", "Together these used 20 vCPU-minutes."]}}